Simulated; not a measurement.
{"formula": "KTmS2", "space_group": "R-3m", "property": "infrared spectrum", "method": {"name": "r²SCAN, from the harmonic vibrations at Γ and the Born charges", "program": "our DFT code", "known_error": "In our tests of r²SCAN on 200 measured infrared and Raman lines of 41 crystals, half of the frequencies were within 1.6% and nine in ten within 7%, soft ones worst, but no intensity was compared with a measurement; none of those tests used our PAW files with 4f in the core."}, "notes": ["By symmetry, the optical modes are A1g + Eg, seen in Raman spectra alone; and 2A2u + 2Eu, seen in infrared spectra alone.", "Only a few kinds of bond are examined in naming a mode's motion, so it may also stretch others.", "The lines are at their harmonic, transverse frequencies. Stability away from Γ wasn't calculated. Intensities are areas, averaged over directions and for a mole of the formula as it's written. A relative one has the largest as 100, and is null where symmetry forbids the line. Brackets give the direction of the field that is absorbed. Only the main shares of the kinetic energy are given.", "The remaining notes are on the crystal's structure and ground state.", "Tm is calculated as trivalent, with its 4f electrons held in the core, so their moment and levels are left out. Its PAW file is pslibrary's, regenerated with an added f projector that was set by agreement with VASP.", "Tm's empty 4f level may really lie below the conduction band, and narrow the gap.", "The gap in r²SCAN is usually too narrow, unless a real 4f level lies inside it."], "values": {"infrared_active_lines": 4, "strongest_line_cm-1": 183, "its_intensity_km_per_mol": 1056, "total_intensity_km_per_mol": 1346, "highest_polar_longitudinal_frequency_cm-1": 303, "lines": [{"frequency_cm-1": 100, "symmetry": "Eu (⊥ c)", "relative_intensity": 0, "raman_active": false, "kinetic_energy": "K 78%, Tm 22%"}, {"frequency_cm-1": 166, "symmetry": "A2u (∥ c)", "relative_intensity": 9, "raman_active": false, "kinetic_energy": "K 86%"}, {"frequency_cm-1": 183, "symmetry": "Eu (⊥ c)", "relative_intensity": 100, "raman_active": false, "kinetic_energy": "S 76%, Tm 16%", "motion": "stretches Tm–S"}, {"frequency_cm-1": 219, "symmetry": "Eg", "relative_intensity": null, "raman_active": true, "kinetic_energy": "S 100%", "motion": "stretches Tm–S"}, {"frequency_cm-1": 245, "symmetry": "A2u (∥ c)", "relative_intensity": 18, "raman_active": false, "kinetic_energy": "S 72%, Tm 28%", "motion": "stretches Tm–S"}, {"frequency_cm-1": 284, "symmetry": "A1g", "relative_intensity": null, "raman_active": true, "kinetic_energy": "S 100%"}]}, "structure": {"cell": {"a": 3.977, "c": 21.913}, "sites": [["K", "3a", 0, 0, 0], ["Tm", "3b", 0, 0, 0.5], ["S", "6c", 0, 0, 0.2333]], "relaxed_in": "r²SCAN", "starting_structure": "a measured one from the Crystallography Open Database"}, "ground_state": {"method": "r²SCAN", "program": "our DFT code", "energy_above_hull_meV_per_atom": 0, "magnetic_order_without_4f_moments": "none"}, "notes_on_the_results": {"notes": ["The Born charges, as means over directions and each element's atoms, are 1.23 for K, 3.40 for Tm and −2.31 for S. A line's dipole needn't follow from the mean Born charges, since their principal values run from 1.00 to 1.69 for K, from 1.86 to 4.17 for Tm and from −2.58 to −1.78 for S."]}, "run_times": {"this_property": ["Our DFT code, r²SCAN DFPT Γ-point phonons, permittivity and Born charges with their ground state (4 atoms, 108 k-points, 256-point k-mesh for the field's response in a reduced basis, 400-point k-mesh for the sum of the electric susceptibility): 2.2 min on 4 vCPUs (AMD EPYC)."]}}